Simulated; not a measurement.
{"formula": "Hf3Zn3Al", "space_group": "Imm2", "property": "orbital make-up of the electronic states", "method": {"name": "r²SCAN, with Löwdin's projections of the states", "program": "our DFT code", "known_error": "In our tests on 61 crystals, our DFT code and VASP agreed within 0.05 eV on a centre and 1 point on a share nine times in ten, but another choice of orbitals often changes a share by 10 to 60% of itself, and typically moves a centre by 0.1 eV, or by 0.3 for an early metal's d and 0.7 for a metal's p."}, "notes": ["Our DFT code projects the states on free atoms' orbitals, made orthogonal by Löwdin's method, and our own script averages over energy, so counts and shares are approximate.", "A shell's centre is the mean energy of the middle 80% of its filled states, over all its element's atoms, and its marks are the means around their 10% and 90% points. Its count includes its share of the bonds, so a formally empty shell has one too.", "In our tests against measurement (in arXiv:1505.05245 and arXiv:2007.11150), r²SCAN put the d states of Zn and Cd 1.6 to 3.2 eV too high.", "Energies are from the Fermi level, and states are counted down to −17 eV. A shell may have gaps between its marks, so its centre is a mean and needn't be a level. Weight in a distant band can pull a mark far out, and the centre too.", "Densities of states are of both spins, and are converged to about 5%, except beside narrow peaks and in dips. Those at the Fermi level are averaged over about 0.1 eV, so beside a steep edge they take in its tail.", "The rest of the states lies in shells that aren't named, such as most elements' outer s, or in no orbital, as between the atoms. Most metals' empty p shells aren't projected on, so their neighbours' counts and shares take in part of that weight.", "These states are calculated without spin–orbit coupling, which would split Hf 5d."], "values": {"filled_shells": {"Hf 5d": {"electrons_per_atom": 3.4, "centre_eV": -1.8, "lower_mark_eV": -5.4, "upper_mark_eV": -0.3}, "Zn 3d": {"electrons_per_atom": 9.9, "centre_eV": -7.37, "lower_mark_eV": -7.8, "upper_mark_eV": -6.9}, "Al 3p": {"electrons_per_atom": 2.8, "centre_eV": -3.03, "lower_mark_eV": -6.9, "upper_mark_eV": -0.8}}, "states_at_the_fermi_level_per_eV_per_atom": 0.57, "mean_states_per_eV_per_atom_in_ranges_from_the_fermi_level": {"−1.5 to 0 eV": 0.71, "−0.3 to 0 eV": 0.72, "0 to 0.3 eV": 0.55, "0 to 1.5 eV": 0.43}, "shares_at_the_fermi_level_percent": {"Hf 5d": 80, "Al 3p": 4, "Zn 3d": 2, "the rest": 15}, "states_at_the_fermi_level_per_eV_per_atom_of_its_element": {"Hf 5d": 1.06, "Zn 3d": 0.023, "Al 3p": 0.14}}, "structure": {"cell": {"a": 3.221, "b": 4.179, "c": 18.361}, "sites": [["Hf", "2a", 0, 0, 0], ["Hf", "2a", 0, 0, 0.4035], ["Hf", "2b", 0, 0.5, 0.1988], ["Zn", "2a", 0, 0, 0.5599], ["Zn", "2a", 0, 0, 0.8425], ["Zn", "2b", 0, 0.5, 0.6326], ["Al", "2b", 0, 0.5, 0.768]], "relaxed_in": "r²SCAN", "starting_structure": "a calculated one from the Alexandria database"}, "ground_state": {"method": "r²SCAN", "program": "our DFT code", "energy_above_hull_meV_per_atom": 36, "magnetic_order": "none"}, "notes_on_the_results": {"notes": ["Within 1.5 eV of the Fermi level the density of states, per eV and atom and averaged over about 0.1 eV, is highest (0.84) at −0.25 eV. It stays above half of that from −2.33 to +0.83 eV, which reaches beyond those 1.5 eV. Within 1.5 eV of the Fermi level it is lowest (0.35) at +1.10 eV."]}, "run_times": {"this_property": ["Our DFT code, r²SCAN single point with density of states (7 atoms, 11×11×11 k-mesh, 21×21×21 k-mesh for the density of states): 1.7 min on 16 vCPUs (AMD EPYC)."]}}